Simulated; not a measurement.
{"formula": "KNaCuBr3", "space_group": "P2_1/m", "property": "Bader charges", "method": {"name": "r²SCAN+rVV10, with Bader's analysis of the density", "program": "our DFT code", "known_error": "In our tests on over 100 crystals, our DFT code's and VASP's mean charges of an element differed by 0.01 e in the median, and by about 0.3 e at most, in perchlorates, where our DFT code's match a calculation with all the electrons."}, "notes": ["Sites are numbered by element in the order of the structure's list, and are given only where an element's atoms differ by 0.05 e or more.", "A Bader charge is not an oxidation state: in a salt it's usually smaller, and in an alloy it also counts how the atoms share the space.", "Our own script averages the atoms' charges, and gives any maximum of the density on a bond between two like atoms of a non-metal or metalloid to those atoms.", "The remaining notes are on the crystal's structure and ground state.", "r²SCAN binds monovalent Cu in halides too weakly against divalent Cu and the metal, by 0.3 to 0.5 eV for each Cu atom in our tests against measurement. So it makes the real CuCl, CuBr and CuI unstable, and halides with less Cu too stable.", "r²SCAN+rVV10 puts Cu's and Ag's filled d levels too high, so such a compound's gap is typically 1 to 2 eV too narrow, and can close."], "structure": {"cell": {"a": 8.984, "b": 4.104, "c": 9.295, "beta": 104.58}, "sites": [["K", "2e", 0.1924, 0.25, 0.2259], ["Na", "2e", 0.656, 0.25, 0.1402], ["Cu", "2e", 0.0659, 0.25, 0.5789], ["Br", "2e", 0.1033, 0.25, 0.8503], ["Br", "2e", 0.5536, 0.25, 0.8206], ["Br", "2e", 0.7875, 0.25, 0.4739]], "relaxed_in": "r²SCAN+rVV10", "starting_structure": "a calculated one from the Alexandria database"}, "values": {"mean_charges_e": {"K": 0.84, "Na": 0.87, "Cu": 0.47, "Br": -0.73}, "charges_of_unlike_sites_e": {"Br1": -0.75, "Br2": -0.85, "Br3": -0.59}, "mean_basin_volumes_Å3": {"K": 20.9, "Na": 9.3, "Cu": 14.4, "Br": 38.7}}, "ground_state": {"method": "r²SCAN+rVV10", "program": "our DFT code", "energy_above_hull_meV_per_atom": 28, "magnetic_order": "none"}, "notes_on_the_results": {"notes": ["The basins leave out 3% of the cell, where the density is under 0.001 electrons per bohr³."]}, "run_times": {"this_property": ["Our DFT code, r²SCAN+rVV10 single point with Bader charges (12 atoms, 120 k-points): 17 s on 16 vCPUs (Intel Xeon)."]}}